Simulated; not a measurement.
{"formula": "HfTa6Sn6", "space_group": "P6/mmm", "property": "plasma frequency and Fermi velocity", "method": {"name": "r²SCAN", "program": "The DFT code and BoltzTraP2 26.3.1", "known_error": "In our tests on 28 metals, its plasma frequencies missed the measured ones by 13% in the median and were mostly too high, most of all in the magnets Fe and FeSn, at 1.7 and 2.6 times the measured."}, "notes": ["BoltzTraP2 interpolated the bands from 7700 irreducible k-points. The sums over the Fermi surface are at 300 K, without spin–orbit coupling. The plasma frequency is Drude's, unscreened. All electrons are taken to have one mean free path λ, which isn't calculated. Correlations that make electrons heavier are left out.", "The remaining notes are on the crystal's structure and ground state.", "r²SCAN puts grey tin, the reference for Sn, about 0.1 eV per atom too far below white tin, the metal (against the real difference in Mehl et al., arXiv:2010.07168). So a metal's formation energy can be about 0.1 eV too high for each Sn atom, as our fit to measured intermetallics also finds, with a wide scatter. That changes its energy above the hull only where elemental Sn is a competing phase."], "structure": {"cell": {"a": 5.703, "c": 9.556}, "sites": [["Hf", "1a", 0, 0, 0], ["Ta", "6i", 0.5, 0, 0.2477], ["Sn", "2c", "1/3", "2/3", 0], ["Sn", "2d", "1/3", "2/3", 0.5], ["Sn", "2e", 0, 0, 0.3231]], "relaxed_in": "r²SCAN", "starting_structure": "a guess, made by putting other elements into another crystal's structure, and relaxing or resizing it with learned potentials"}, "values": {"plasma_frequency_eV": 2.83, "rms_fermi_velocity_1e5_m_per_s": 3.91, "resistivity_times_mean_free_path_1e-16_ohm_m2": 26.5, "lowest_plasma_frequency_eV": 2.45, "highest_plasma_frequency_eV": 3.0, "resistivity_times_mean_free_path_along_best_axis_1e-16_ohm_m2": 23.9, "resistivity_times_mean_free_path_along_worst_axis_1e-16_ohm_m2": 33.8}, "ground_state": {"method": "r²SCAN", "program": "dft", "energy_above_hull_meV_per_atom": 1, "magnetic_order": "none"}, "notes_on_the_results": {"notes": ["The plasma frequency is 3.00 eV in the ab plane and 2.45 along c, with a root mean square of 2.83. On their own k-mesh, these sums have 0.41 states per eV and atom at the Fermi level.", "The resistivity times λ is 23.9 × 10⁻¹⁶ Ω m² in the ab plane and 33.8 along c, with a harmonic mean of 26.5.", "The remaining notes are on the crystal's structure and ground state.", "Spin–orbit coupling takes the ground state's density of states at the Fermi level from 0.39 to 0.29 per eV per atom."]}, "run_times": {"this_property": ["r²SCAN single point with band energies (13 atoms, 196 k-points, bands at 30 k-points): 21 s on 4 vCPUs (AMD EPYC).", "r²SCAN single point with band energies, 18 runs (13 atoms, 196 k-points): from 14 s (bands at 76 k-points) to 90 s (bands at 1,283 k-points) on 16 vCPUs (AMD EPYC), summing to 11 min.", "BoltzTraP2, band interpolation and Boltzmann transport, 6 runs (13 atoms, 6 bands): from 5 s (30 irreducible k-points) to 1.8 min (2,800 irreducible k-points) on 4 vCPUs (AMD EPYC), summing to 2.5 min.", "BoltzTraP2, band interpolation and Boltzmann transport (13 atoms, 6 bands, 7,700 irreducible k-points): 8.1 min on 32 vCPUs (AMD EPYC).", "Together these used 7.5 vCPU-hours."]}}